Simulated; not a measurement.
{"material": "amorphous SiO₂/largely crystalline HfO₂ with an oxide layer of 75% Nb and 25% Be", "family": "dipole layers between amorphous silica and largely crystalline hafnia", "design": {"dopant": "Nb", "codopant": "Be", "share": 25}, "added_cations_1e14_per_cm2": {"Be": 1.81, "Nb": 5.44}, "method": "Learned potentials made this structure. NEP89 quenched the two films, and PET-MAD relaxed them, and then, with every mass set to 25 u, melted the middle of the stack at 5000 K, held it at 3200 K for 4.5 ps, cooled it to 1400 K in 9 ps and then to 100 K, and relaxed it. r²SCAN at 500 eV (PAW, Γ point, dipole correction) then relaxed it for up to 12 steps, towards 0.12 eV/Å. Atoms tagged 0 stayed where the potentials put them, and those tagged 2 moved as one body. The undoped stacks' and crystalline oxides' values were calculated beforehand in the DFT code, with the same PAW files. A threshold shift is the vacuum step of a blank, which is the same stack with a layer of HfO₂, less this stack's.", "check_against_measurements": "This method missed its check: for six elements, differences between mean shifts were 0.32 V off, where 0.25 was allowed and predicting no change gives 0.44. That supports a large change's direction, and not its size. The other quantities are unchecked. No measured shift was compared for Be. No measured shift was compared for Nb.", "limits": "There is no silicon channel, gate metal or fixed charge, and the layer was put at the interface by hand. The potentials have no explicit long-range electrostatics. PET-MAD's energies favour large dipoles more than r²SCAN's do, so it probably exaggerates differences between layers. The slab's free faces can set its gap. The melt's height is fixed by an assumed volume for each oxide, which the added thickness mostly repeats.", "note": "This is one small glass. Its step scatters from glass to glass by 0.6 to 1.2 V, depending on the layer, so only the mean of many is a prediction. A state's shares are as the DFT code divides it among the atoms, and another division would give other shares.", "zero_of_the_shifts": "The blank only adds HfO₂ to HfO₂, which should shift nothing, yet its vacuum step lies 0.26 ± 0.05 V from that of the stack with no layer, for an unknown cause. So the zero of these shifts is unsure by about that much, and those from the blank were mostly more negative than the measured ones. This layer's mean shift is negative from the blank and positive from the stack with no layer, so the calculation doesn't show which way it moves a threshold.", "threshold_shift_of_all_cells_V": {"mean": -0.161, "standard_error": 0.064, "cells": 128, "mean_from_the_stack_with_no_layer": 0.104}, "r2SCAN": {"vacuum_step_hafnia_less_silica_eV": -0.932, "slab_gap_eV": 3.296, "highest_filled_state_shares": {"Si": 0.0, "O": 0.96, "Hf": 0.04, "Nb": 0.0, "Be": 0.0}, "lowest_empty_state_shares": {"Si": 0.0, "O": 0.32, "Hf": 0.04, "Nb": 0.63, "Be": 0.01}, "threshold_shift_V": -0.334, "largest_force_left_eV_per_angstrom": 0.119, "dopants": {"Be": {"effective_coordination_number": 2.89, "oxygen_bond_angstrom": 1.554, "share_of_its_oxygens_on_Si": 0.17, "share_of_its_oxygens_on_Hf": 0.67}, "Nb": {"effective_coordination_number": 4.68, "oxygen_bond_angstrom": 1.91, "share_of_its_oxygens_on_Si": 0.12, "share_of_its_oxygens_on_Hf": 0.65}}, "Si_O_Si_bridges": 46, "oxygens_on_one_Si": 4, "O_O_bonds": 0}, "structure_from_the_learned_potentials": {"cell_angstrom": [10.5, 10.5, 29.0], "elements": "Si O Si O O O O O O Si O O Si O O O Si O O O Si O O O Si O O O O O Si O Si Si Si Si Si Si O O O O O Si Si O O O Si O O Si O Si Si O O Si O Si O O O O Si O O O O O Si O O O O Hf O O O O Hf O O Hf O Hf Hf O O O O O Hf O Hf O Hf O Hf Hf Hf O Hf O Hf O Hf O Hf O O Hf O O Hf O Hf O O O O O O Hf Hf Hf Hf O O O O Hf O O O O O O O O O Hf O O O Nb O O Nb O O O Nb O Nb O O Be O O O Nb O Nb O O O O Be", "tags": "1101011001111011100000001111101011110001110010010010100110011011100100011222211212221212111121121112121222112221121122111211122112222222111122121111111111111111111111111", "positions_angstrom": [[8.831, 3.373, 11.217], [4.881, 4.836, 11.792], [9.562, 9.841, 6.382], [10.164, 7.325, 11.449], [8.583, 8.67, 5.774], [10.224, 2.796, 11.832], [1.917, 1.538, 11.998], [3.155, 3.699, 7.937], [9.185, 4.072, 5.677], [3.349, 5.261, 11.378], [2.597, 9.355, 12.326], [0.317, 9.954, 11.337], [7.771, 8.202, 9.551], [2.905, 9.26, 7.67], [4.16, 8.66, 9.939], [5.869, 3.167, 10.017], [2.752, 9.155, 9.27], [1.441, 1.63, 7.373], [7.373, 2.01, 5.857], [2.531, 6.176, 7.387], [7.741, 3.559, 6.308], [5.068, 5.57, 7.667], [2.299, 7.861, 5.446], [6.284, 1.317, 8.128], [1.839, 0.019, 11.482], [2.477, 0.088, 9.977], [9.256, 8.858, 9.567], [2.221, 4.135, 11.75], [2.264, 3.462, 18.527], [8.574, 0.166, 7.399], [5.233, 9.107, 11.092], [7.752, 3.458, 7.964], [3.331, 8.008, 12.875], [7.012, 2.514, 9.058], [5.88, 3.564, 11.616], [5.446, 0.911, 12.998], [7.122, 0.737, 6.872], [2.515, 6.272, 5.769], [0.587, 4.054, 7.392], [2.909, 6.622, 12.134], [5.278, 2.458, 12.595], [3.391, 5.547, 9.786], [2.121, 0.061, 5.469], [1.067, 1.28, 5.804], [8.872, 6.324, 11.394], [4.037, 5.784, 5.292], [10.129, 0.573, 5.469], [1.436, 8.248, 9.671], [3.575, 5.255, 8.221], [0.416, 9.106, 6.894], [8.288, 2.311, 10.09], [7.108, 8.424, 6.473], [9.353, 4.876, 10.876], [5.492, 5.781, 6.106], [1.964, 9.177, 6.344], [6.699, 9.01, 10.437], [4.914, 8.212, 12.458], [1.657, 3.068, 8.109], [7.347, 8.009, 8.032], [1.283, 2.876, 11.307], [7.835, 6.752, 10.238], [6.373, 9.893, 6.313], [8.23, 9.862, 16.622], [1.296, 2.88, 9.679], [0.061, 8.591, 10.493], [0.985, 2.749, 5.095], [1.237, 5.369, 5.221], [6.922, 0.623, 13.688], [6.233, 7.219, 5.84], [6.572, 4.59, 5.78], [0.334, 4.105, 5.792], [7.458, 3.708, 12.084], [2.746, 7.842, 14.398], [2.364, 8.221, 22.085], [0.601, 3.288, 23.9], [4.113, 7.107, 22.372], [5.858, 5.701, 21.886], [0.643, 1.709, 20.219], [4.03, 1.789, 20.215], [7.617, 0.481, 23.837], [5.728, 0.519, 19.822], [4.109, 3.292, 23.898], [0.607, 0.478, 23.843], [4.106, 1.856, 22.373], [6.002, 1.989, 18.511], [0.613, 7.104, 22.378], [9.196, 5.538, 19.74], [7.604, 3.29, 23.896], [5.828, 4.432, 17.706], [9.101, 9.147, 18.988], [2.614, 7.382, 18.711], [3.726, 5.597, 16.626], [9.355, 4.44, 23.473], [4.304, 0.591, 14.07], [5.925, 5.638, 19.698], [2.351, 0.444, 21.888], [9.502, 0.425, 19.779], [6.23, 9.412, 18.741], [7.519, 3.179, 17.962], [2.355, 4.439, 23.473], [2.301, 0.552, 19.565], [5.856, 2.972, 22.078], [0.41, 8.089, 18.723], [4.105, 5.731, 23.839], [0.603, 1.854, 22.371], [4.119, 8.539, 23.9], [7.68, 8.27, 17.744], [0.496, 6.763, 20.251], [5.858, 4.441, 23.467], [7.612, 8.54, 23.898], [5.863, 8.224, 22.076], [2.572, 7.106, 16.537], [0.37, 4.294, 19.875], [9.356, 5.7, 21.892], [2.13, 5.333, 19.638], [3.94, 8.584, 16.946], [9.366, 9.692, 23.469], [9.366, 8.222, 22.085], [7.533, 4.294, 19.758], [5.834, 0.331, 16.181], [4.279, 2.749, 16.206], [0.617, 8.537, 23.905], [7.631, 6.838, 20.243], [4.215, 3.038, 18.316], [0.341, 2.858, 18.286], [7.608, 1.856, 22.367], [5.866, 9.689, 23.468], [9.232, 6.864, 17.996], [3.94, 9.724, 19.829], [5.86, 0.447, 21.886], [7.604, 5.733, 23.845], [7.612, 7.107, 22.372], [4.109, 0.481, 23.842], [2.354, 2.968, 22.088], [9.361, 0.447, 21.882], [2.349, 5.696, 21.89], [0.921, 9.618, 19.893], [9.292, 4.346, 17.888], [4.115, 4.606, 19.697], [0.812, 6.538, 15.251], [0.607, 5.729, 23.85], [2.364, 9.69, 23.473], [7.617, 1.054, 20.343], [9.355, 2.974, 22.08], [0.333, 9.138, 14.487], [4.481, 8.26, 18.722], [9.625, 1.01, 15.25], [7.497, 7.561, 15.759], [0.533, 10.391, 15.856], [1.115, 5.928, 17.754], [5.977, 7.026, 18.149], [8.099, 6.43, 12.824], [7.67, 0.76, 15.47], [0.81, 0.859, 17.859], [7.436, 6.171, 14.615], [5.893, 5.326, 15.047], [5.189, 0.138, 11.597], [5.133, 5.089, 16.401], [0.627, 3.637, 16.297], [3.507, 0.982, 17.884], [2.15, 0.595, 15.466], [4.081, 0.954, 15.968], [7.496, 2.496, 16.07], [10.377, 5.263, 16.373], [9.016, 1.874, 18.445], [4.49, 7.061, 20.267], [8.776, 5.098, 15.3], [1.032, 8.743, 16.948], [1.114, 7.858, 14.447]]}, "structure_after_r2SCAN": {"cell_angstrom": [10.5, 10.5, 29.0], "elements": "Si O Si O O O O O O Si O O Si O O O Si O O O Si O O O Si O O O O O Si O Si Si Si Si Si Si O O O O O Si Si O O O Si O O Si O Si Si O O Si O Si O O O O Si O O O O O Si O O O O Hf O O O O Hf O O Hf O Hf Hf O O O O O Hf O Hf O Hf O Hf Hf Hf O Hf O Hf O Hf O Hf O O Hf O O Hf O Hf O O O O O O Hf Hf Hf Hf O O O O Hf O O O O O O O O O Hf O O O Nb O O Nb O O O Nb O Nb O O Be O O O Nb O Nb O O O O Be", "tags": "1101011001111011100000001111101011110001110010010010100110011011100100011222211212221212111121121112121222112221121122111211122112222222111122121111111111111111111111111", "positions_angstrom": [[8.874, 3.283, 11.187], [4.888, 4.747, 11.808], [9.562, 9.841, 6.382], [10.275, 7.207, 11.347], [8.583, 8.67, 5.774], [10.244, 2.69, 11.837], [1.954, 1.472, 11.971], [3.155, 3.699, 7.937], [9.185, 4.072, 5.677], [3.37, 5.192, 11.373], [2.681, 9.289, 12.284], [0.392, 9.863, 11.302], [7.875, 8.118, 9.516], [2.905, 9.26, 7.67], [4.264, 8.59, 9.848], [5.898, 3.157, 10.006], [2.831, 9.105, 9.257], [1.441, 1.63, 7.373], [7.373, 2.01, 5.857], [2.531, 6.176, 7.387], [7.741, 3.559, 6.308], [5.068, 5.57, 7.667], [2.299, 7.861, 5.446], [6.284, 1.317, 8.128], [1.903, -0.05, 11.462], [2.562, 0.028, 9.973], [9.353, 8.782, 9.512], [2.232, 4.078, 11.743], [2.504, 3.261, 18.344], [8.574, 0.166, 7.399], [5.331, 9.02, 11.01], [7.752, 3.458, 7.964], [3.43, 7.948, 12.806], [7.026, 2.496, 9.048], [5.922, 3.509, 11.608], [5.57, 0.781, 12.868], [7.122, 0.737, 6.872], [2.515, 6.272, 5.769], [0.587, 4.054, 7.392], [2.947, 6.57, 12.096], [5.382, 2.348, 12.557], [3.421, 5.508, 9.789], [2.121, 0.061, 5.469], [1.067, 1.28, 5.804], [8.99, 6.209, 11.275], [4.037, 5.784, 5.292], [10.129, 0.573, 5.469], [1.538, 8.176, 9.647], [3.575, 5.255, 8.221], [0.416, 9.106, 6.894], [8.299, 2.238, 10.064], [7.108, 8.424, 6.473], [9.453, 4.746, 10.793], [5.492, 5.781, 6.106], [1.964, 9.177, 6.344], [6.832, 8.874, 10.47], [4.999, 8.138, 12.37], [1.657, 3.068, 8.109], [7.347, 8.009, 8.032], [1.302, 2.81, 11.3], [7.978, 6.628, 10.099], [6.373, 9.893, 6.313], [8.422, 9.597, 16.391], [1.295, 2.844, 9.674], [0.152, 8.506, 10.444], [0.985, 2.749, 5.095], [1.237, 5.369, 5.221], [7.062, 0.451, 13.488], [6.233, 7.219, 5.84], [6.572, 4.59, 5.78], [0.334, 4.105, 5.792], [7.509, 3.674, 12.05], [2.923, 7.755, 14.341], [2.627, 7.982, 21.894], [0.864, 3.048, 23.709], [4.376, 6.868, 22.181], [6.121, 5.461, 21.695], [0.909, 1.481, 20.034], [4.287, 1.551, 20.028], [7.88, 0.241, 23.646], [6.0, 0.28, 19.635], [4.372, 3.052, 23.707], [0.87, 0.239, 23.652], [4.369, 1.617, 22.182], [6.247, 1.757, 18.338], [0.876, 6.865, 22.187], [9.442, 5.302, 19.555], [7.867, 3.051, 23.705], [6.049, 4.195, 17.524], [9.359, 8.936, 18.752], [2.868, 7.13, 18.536], [3.972, 5.377, 16.404], [9.618, 4.201, 23.282], [4.436, 0.378, 13.919], [6.167, 5.398, 19.515], [2.614, 0.205, 21.697], [9.771, 0.193, 19.574], [6.474, 9.187, 18.536], [7.757, 2.951, 17.767], [2.618, 4.2, 23.282], [2.549, 0.291, 19.427], [6.119, 2.732, 21.887], [0.647, 7.855, 18.526], [4.368, 5.492, 23.648], [0.866, 1.614, 22.18], [4.382, 8.3, 23.709], [7.913, 8.023, 17.566], [0.748, 6.528, 20.059], [6.121, 4.202, 23.276], [7.875, 8.301, 23.707], [6.126, 7.985, 21.886], [2.817, 6.879, 16.37], [0.608, 4.059, 19.702], [9.619, 5.461, 21.701], [2.374, 5.103, 19.46], [4.177, 8.367, 16.793], [9.629, 9.453, 23.278], [9.629, 7.982, 21.894], [7.772, 4.072, 19.57], [6.018, 0.146, 15.975], [4.489, 2.522, 16.055], [0.88, 8.298, 23.714], [7.889, 6.623, 20.04], [4.449, 2.801, 18.168], [0.582, 2.643, 18.108], [7.871, 1.617, 22.176], [6.128, 9.45, 23.277], [9.482, 6.621, 17.794], [4.206, 9.491, 19.662], [6.123, 0.208, 21.695], [7.867, 5.493, 23.654], [7.875, 6.868, 22.181], [4.372, 0.241, 23.65], [2.617, 2.729, 21.897], [9.624, 0.208, 21.691], [2.612, 5.456, 21.699], [1.168, 9.369, 19.715], [9.534, 4.12, 17.708], [4.366, 4.365, 19.53], [1.037, 6.309, 15.072], [0.87, 5.49, 23.659], [2.627, 9.45, 23.282], [7.881, 0.802, 20.148], [9.618, 2.735, 21.889], [0.48, 8.937, 14.352], [4.732, 8.025, 18.554], [9.799, 0.801, 15.062], [7.648, 7.242, 15.631], [0.681, 10.2, 15.717], [1.351, 5.703, 17.574], [6.208, 6.788, 17.986], [8.215, 6.319, 12.693], [7.826, 0.518, 15.272], [0.967, 0.604, 17.71], [7.626, 5.872, 14.462], [6.108, 4.962, 14.84], [5.277, 0.07, 11.442], [5.335, 4.754, 16.182], [0.868, 3.415, 16.128], [3.694, 0.741, 17.725], [2.284, 0.441, 15.31], [4.231, 0.733, 15.818], [7.707, 2.252, 15.893], [10.613, 5.041, 16.196], [9.246, 1.67, 18.285], [4.722, 6.817, 20.086], [9.014, 4.838, 15.112], [1.274, 8.515, 16.765], [1.286, 7.679, 14.374]]}, "run_times": ["melt and quench of 2 cells with the learned potential PET-MAD, 64 runs (169 atoms): 3,645 to 6,798 s each on 4 vCPUs (AMD EPYC).", "r²SCAN relaxation, 128 runs (169 atoms): 113 to 1,267 s each on 16 vCPUs (AMD EPYC, Intel Xeon).", "HSE06 single point, 4 runs (169 atoms): 490 to 841 s each on 16 vCPUs (AMD EPYC, Intel Xeon)."]}